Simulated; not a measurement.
{"formula": "Mg3Nb6O11", "space_group": "P-3m1", "property": "large polarons", "method": {"name": "r²SCAN, by Fröhlich's model and Feynman's solution of it, from the band masses, the Born charges and the vibrations at Γ", "program": "dft", "known_error": "In our tests on six simple semiconductors and halides, the electrons' coupling lay within 20% of the value that follows from measurements in five (listed by Devreese, arXiv:cond-mat/0004497) and was half of it in CuCl (whose measured phonon we took from memory), and holes, edges of d or f bands and compounds of Pb, Bi or Po weren't tested."}, "notes": ["Masses are in electron masses, at the polar phonons' energy from each band edge, and α is the Fröhlich coupling. The model leaves out short-range forces, which can trap a carrier whatever its α."], "caution": "Some of these results are doubtful; see the notes after them.", "values": {"electron_frohlich_coupling": 1.1, "electron_polaron_binding_meV": 84, "electron_polaron_mass_m_e": 1.8, "hole_frohlich_coupling": 1.38, "hole_polaron_binding_meV": 106, "hole_polaron_mass_m_e": 2.9, "mean_longitudinal_polar_phonon_meV": 76}, "structure": {"cell": {"a": 6.049, "c": 7.467}, "sites": [["Mg", "1a", 0, 0, 0], ["Mg", "2d", "1/3", "2/3", 0.0764], ["Nb", "6i", 0.1544, 0.8456, 0.653], ["O", "2d", "1/3", "2/3", 0.8124], ["O", "3f", 0.5, 0, 0.5], ["O", "6i", 0.1559, 0.8441, 0.1733]], "relaxed_in": "r²SCAN", "starting_structure": "a measured one from the Crystallography Open Database"}, "ground_state": {"method": "r²SCAN", "program": "dft", "energy_above_hull_meV_per_atom": 0, "magnetic_order": "none"}, "notes_on_the_results": {"notes": ["ε∞ is 6.81 and ε₀ is 12.9, and 1/ε∞ − 1/ε₀, as a mean over directions, is 0.0713. The longitudinal polar modes that screen most lie between 53 and 89 meV.", "Electrons, at L: the conductivity mass is 1.5, and α uses ⟨√m⟩² = 1.3. Summed over the polar modes, α is 1.10, and with a mean phonon of 76 meV the length √(ħ/2mω) is 6.2 Å. The polaron is bound by 84.4 meV, and its mass is 1.8. By direction and band, the masses run from about 0.81 to 3.1 or more, so one mass stands for them only roughly.", "Holes, at Γ: the conductivity mass is 2.2, and α uses ⟨√m⟩² = 2.0, over 2 bands. Summed over the polar modes, α is 1.38, and with a mean phonon of 76 meV the length √(ħ/2mω) is 5.1 Å. That is only a few atomic spacings, so the model's values are rough. The polaron is bound by 106 meV, and its mass is 2.9. By direction and band, the masses run from about 1.2 to 4.0 or more, so one mass stands for them only roughly.", "Each band within 0.12 eV of an edge is calculated out to 0.4 Å⁻¹ from it, and interpolated smoothly between the calculated directions. The conductivity mass is from the carriers' mean squared speed in those bands, by Boltzmann's weights. Their kT is set to two fifths of the phonons' energy, so that a parabolic band's current would be carried at that energy.", "For the coupling and the range of masses, a band is taken as a parabola in each direction, which understates α and the polaron's mass where it flattens further out. Where it doesn't reach the phonons' energy, the parabola is fitted where it comes nearest to that, and is rough. In the coupling, a split-off band counts by its Boltzmann factor at 300 K, or is left out if it's over 0.04 eV away and flat in some direction. A polaron's mass is the conductivity mass times the factor that Feynman's whole solution gives for the ellipsoid that best fits its band.", "With so narrow a calculated gap, ε∞ and a light band's mass can be far off, and the polarons' values with them.", "The remaining notes are on the crystal's structure and ground state.", "At its size, the gap in r²SCAN is typically 20 to 40% too narrow, by our tests, and can be under half the real one."]}, "run_times": {"this_property": ["r²SCAN DFPT Γ-point phonons, permittivity and Born charges with their ground state (20 atoms, 5×5×5 k-mesh, 6×6×6 k-mesh for the field's response in a reduced basis): 17 min on 16 vCPUs (Intel Xeon).", "r²SCAN single point with band energies, 2 runs (20 atoms, 5×5×5 k-mesh): 5 s (bands at 56 k-points) and 12 s (bands at 98 k-points) on 16 vCPUs.", "Together these used 4.6 vCPU-hours."]}}